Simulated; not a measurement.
{"formula": "ScZr2AlC", "space_group": "P4/mmm", "property": "plasma frequency and Fermi velocity", "method": {"name": "r²SCAN", "program": "The DFT code and BoltzTraP2 26.3.1", "known_error": "In our tests on 28 metals, its plasma frequencies missed the measured ones by 13% in the median and were mostly too high, most of all in the magnets Fe and FeSn, at 1.7 and 2.6 times the measured."}, "notes": ["BoltzTraP2 interpolated the bands from 216 irreducible k-points. The sums over the Fermi surface are at 300 K, without spin–orbit coupling. The plasma frequency is Drude's, unscreened. All electrons are taken to have one mean free path λ, which isn't calculated. Correlations that make electrons heavier are left out."], "structure": {"cell": {"a": 4.529, "c": 4.456}, "sites": [["Sc", "1a", 0, 0, 0], ["Zr", "2e", 0, 0.5, 0.5], ["Al", "1c", 0.5, 0.5, 0], ["C", "1b", 0, 0, 0.5]], "relaxed_in": "r²SCAN", "starting_structure": "a calculated one from the Alexandria database"}, "values": {"plasma_frequency_eV": 3.77, "rms_fermi_velocity_1e5_m_per_s": 4.83, "resistivity_times_mean_free_path_1e-16_ohm_m2": 16.8, "lowest_plasma_frequency_eV": 3.68, "highest_plasma_frequency_eV": 3.94, "resistivity_times_mean_free_path_along_best_axis_1e-16_ohm_m2": 15.4, "resistivity_times_mean_free_path_along_worst_axis_1e-16_ohm_m2": 17.6}, "ground_state": {"method": "r²SCAN", "program": "dft", "energy_above_hull_meV_per_atom": 41, "magnetic_order": "none"}, "notes_on_the_results": {"notes": ["The plasma frequency is 3.68 eV in the ab plane and 3.94 along c, with a root mean square of 3.77. On their own k-mesh, these sums have 0.43 states per eV and atom at the Fermi level.", "The resistivity times λ is 17.6 × 10⁻¹⁶ Ω m² in the ab plane and 15.4 along c, with a harmonic mean of 16.8."]}, "run_times": {"this_property": ["r²SCAN single point with band energies, 3 runs (5 atoms, 432 k-points): from 10 s (bands at 90 k-points) to 14 s (bands at 320 k-points) on 4 vCPUs (AMD EPYC), summing to 37 s.", "BoltzTraP2, band interpolation and Boltzmann transport, 2 runs (5 atoms, 2 bands): 2 s (90 irreducible k-points) and 3 s (216 irreducible k-points) on 4 vCPUs (AMD EPYC).", "Together these used 2.8 vCPU-minutes."]}}